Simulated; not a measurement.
{"material": "amorphous Si₆₈Al₁₉Zr₁₃ oxide", "nominal_atomic_percent": {"Al": 6.54, "O": 65.58, "Si": 23.41, "Zr": 4.48}, "how_its_cells_were_made": "The learned potential PET-MAD-S 1.6 cooled 6 melts of about 99 atoms (starting temperature 3600 to 4500 K) at 79 to 98 K/ps, with its pressure corrected to DFT's, to 45% of their starting temperature, and then to 300 K in a few ps. VASP, in r²SCAN+rVV10 without spin, then relaxed each glass's atoms and volume at 0 K. Springs kept the hot anions from pairing. So fast a quench leaves more disorder than a real glass has, and the composition may really crystallise or unmix.", "cell": "Number 4 of 6. One cell's values scatter about the glass's.", "atoms_in_the_cell": {"Al": 6, "O": 67, "Si": 24, "Zr": 5}, "structure": {"method": "A learned potential's quench, last relaxed in r²SCAN+rVV10 by our DFT code.", "cubic_cell_side_angstrom": 11.493, "positions_angstrom": {"Al": [[6.52, 11.24, 0.46], [8.4, 10.15, 8.72], [8.31, 10.1, 2.97], [1.23, 11.34, 5.62], [5.31, 11.03, 2.87], [8.59, 3.17, 4.11]], "O": [[2.31, 3.66, 4.1], [11.14, 5.56, 10.96], [6.71, 1.24, 11.14], [11.33, 7.89, 3.91], [8.87, 6.86, 3.78], [10.04, 4.33, 1.53], [6.48, 9.88, 10.95], [2.67, 8.32, 7.88], [9.2, 10.88, 0.57], [8.33, 0.25, 9.37], [4.85, 0.15, 1.2], [9.27, 1.96, 0.75], [2.4, 11.35, 0.53], [9.9, 10.74, 5.45], [11.44, 0.84, 1.58], [2.63, 0.48, 4.63], [5.52, 4.12, 10.47], [7.44, 2.79, 9.18], [8.26, 7.95, 11.46], [7.97, 4.14, 11.43], [5.82, 0.78, 8.66], [7.63, 6.36, 6.22], [3.17, 6.76, 9.92], [2.89, 1.87, 1.87], [6.9, 10.73, 2.15], [10.56, 6.91, 1.59], [1.01, 0.48, 7.16], [7.17, 5.48, 9.15], [0.68, 7.5, 9.51], [3.93, 1.85, 10.83], [8.98, 4.56, 4.93], [1.14, 9.64, 5.46], [0.98, 4.97, 8.79], [5.03, 7.24, 3.85], [3.2, 4.15, 0.21], [1.03, 0.04, 9.82], [9.26, 1.83, 4.89], [4.23, 8.77, 5.81], [9.2, 8.44, 6.7], [2.5, 7.91, 3.99], [1.02, 5.1, 1.75], [0.17, 0.67, 4.35], [2.3, 4.1, 6.76], [6.67, 5.29, 4.03], [3.52, 4.02, 9.08], [4.05, 2.51, 5.69], [5.77, 7.33, 10.74], [1.25, 9.96, 2.9], [7.46, 8.5, 9.0], [4.84, 9.8, 8.17], [3.27, 0.4, 8.54], [9.46, 8.98, 2.34], [10.09, 6.16, 8.61], [4.65, 0.1, 6.35], [7.94, 3.17, 2.54], [7.84, 10.52, 7.11], [1.54, 2.41, 8.79], [5.05, 7.19, 7.81], [0.35, 9.74, 0.23], [5.15, 0.89, 3.89], [4.34, 9.72, 3.34], [9.39, 0.14, 2.97], [7.81, 9.63, 4.55], [4.27, 5.08, 5.26], [9.77, 9.46, 9.6], [4.37, 4.97, 2.66], [2.47, 9.32, 10.28]], "Si": [[2.23, 7.97, 9.41], [4.02, 8.43, 4.24], [1.71, 0.81, 8.55], [7.11, 1.23, 9.57], [1.16, 8.82, 4.09], [4.21, 8.52, 7.38], [4.14, 1.0, 5.12], [6.97, 8.39, 10.61], [8.75, 3.43, 1.16], [9.87, 0.61, 1.36], [8.62, 9.77, 5.95], [10.05, 7.61, 2.98], [4.69, 11.4, 7.95], [1.51, 10.44, 10.92], [10.04, 0.51, 4.49], [7.15, 4.12, 10.03], [11.45, 6.03, 9.44], [3.2, 3.86, 5.43], [3.58, 1.0, 0.66], [8.03, 5.85, 4.75], [11.11, 5.45, 1.07], [2.04, 3.87, 8.32], [5.09, 5.64, 3.95], [4.01, 3.45, 10.55]], "Zr": [[4.98, 6.15, 9.46], [2.69, 4.1, 2.16], [9.95, 9.08, 11.46], [8.44, 7.0, 7.89], [1.49, 0.35, 2.68]]}}, "density": {"method": "The volume that VASP's r²SCAN+rVV10 gave after the learned potential's quench.", "known_error": "It was 4% from the measured density (root mean square) in 45 oxide glasses and dense films.", "g_per_cm3": 2.59}, "thermal_conductivity": {"method": "Calculated by the harmonic theory of Allen and Feldman, in r²SCAN+rVV10 without spin, by our plane-wave PAW DFT code. That relaxed the cell's atoms again at its volume, to 0.003 eV/Å, and found its force constants by perturbation theory, at 500 eV and Γ. They were interpolated to 4×4×4 wavevectors, with the long-ranged forces of the Born charges. A mode's diffusivity sums its couplings to the others by the heat flux, and we gave that sum's delta function a Gaussian's standard deviation of 1.4 meV, which is four spacings of the lower half of the modes. The modes have Bose–Einstein statistics, and the structure is frozen at every temperature. Anharmonicity, the long free paths of sound waves, any electrons' heat and a film's interfaces are left out.", "known_error": "It usually reads low, and it failed its check on films. For about 55 bulk oxide glasses at room temperature, it gave a median 0.8 of the measured value, and 0.65 to 1.1 for eight in ten. About a quarter of those were measured as diffusivities, which we multiplied by our own heat capacities. For 19 oxide and nitride films the median was 0.8 too, but that range was 0.5 to 1.6, and it predicted the changes between one laboratory's films no better than assuming none. In–Zn and In–Ga–Zn oxides read 0.45 to 0.75, and no oxide of Hf or Zr could be checked. Other temperatures are nearly unchecked, and the cold values can be much lower still, as Si₃N₄'s was at 100 K.", "at_300_k_w_per_m_k": 0.818, "along_x_y_and_z_at_300_k_w_per_m_k": [0.774, 0.846, 0.834], "by_temperature_w_per_m_k": {"100 K": 0.43, "150 K": 0.583, "200 K": 0.687, "250 K": 0.762, "300 K": 0.818, "400 K": 0.897, "500 K": 0.947, "600 K": 0.98}}, "dielectric_response": {"method": "Perturbation theory in r²SCAN+rVV10 by our DFT code, on a shifted 2×2×2 mesh, with the ions' part from the harmonic modes at Γ. One soft mode can dominate that part in a cell.", "known_error": "These weren't themselves checked against measurements. In 356 oxide cells both constants were a median 2% above those of a method in VASP, whose static constant erred by about 25% against measured oxides. That one was 1.6 to 1.8 times too high for five of nine films with much La or Zr, and only 0.4 to 0.6 of the four highest measured constants, those of Nb₂O₅, SrTa₂O₆, LaLuO₃ and a bismuth borate.", "electronic_dielectric_constant": 2.41, "static_dielectric_constant": 5.37, "mean_born_charges_e": {"Al": 2.62, "O": -1.74, "Si": 3.32, "Zr": 4.28}}, "run_times": ["r²SCAN+rVV10 relaxation, perturbation theory with a field and Allen–Feldman sums in our DFT code (102 atoms): 624 s on 16 vCPUs (AMD EPYC)."]}